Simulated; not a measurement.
{"title": "First ligand exchange, on hydroxylated wurtzite ZnO(0001), with 5.6 bridging OH per nm²: Ga(NMe₂)₃ monomer binds at O–H and loses NMe₂ as HNMe₂", "sort": "first ligand exchange", "process": "Steps of this sort occur in a precursor's half-cycle of atomic layer deposition. These molecules and this surface are one of many combinations that were calculated for comparison, and need not be a working process.", "equation": "O–H* + Ga(NMe₂)₃ → O–Ga(NMe₂)₂* + HNMe₂", "notation": "A star marks what is bound to the surface. NMe₂ is dimethylamido. Ga(NMe₂)₃ arrives as a monomer. Such compounds can form dimers or chains, and the energies leave out what it takes to part those.", "surface": "hydroxylated wurtzite ZnO(0001), with 5.6 bridging OH per nm²", "molecules": ["Ga(NMe₂)₃, tris(dimethylamido)gallium", "HNMe₂, dimethylamine"], "series": [{"series": "on several surfaces: Ga(NMe₂)₃ monomer binds at X–H and loses NMe₂ as HNMe₂", "what_changes": "the surface", "here": "hydroxylated wurtzite ZnO(0001), with 5.6 bridging OH per nm²"}, {"series": "on hydroxylated wurtzite ZnO(0001), with 5.6 bridging OH per nm²: M(NMe₂)₃ binds at O–H and loses NMe₂ as HNMe₂", "what_changes": "the central atom M", "here": "Ga (monomer)"}, {"series": "on hydroxylated wurtzite ZnO(0001), with 5.6 bridging OH per nm²: GaL₃ binds at O–H and loses L as HL", "what_changes": "the ligand L", "here": "NMe₂ (monomer)"}], "method": {"slab": "The slab was cut from the bulk crystal, with 4 bilayers, of which the lowest 2 are held. It has one OH for every two top Zn, at places that were sought with the learned potential PET-MAD and ranked in r²SCAN+rVV10. Its back has H on half of the O, which fills its bands. The cell has r²SCAN+rVV10's own lattice constants. The slab is undoped, so the field of the crystal's spontaneous polarisation isn't screened by carriers. For this record DFT relaxed all but the 54 held atoms of the slab's 114 (Zn₄₈H₁₂O₅₄), in a periodic cell of 11.17 by 11.17 Å at 120° (1.08 nm²) that is 30 Å high.", "dft": "Plane-wave PAW DFT in our DFT code, with a cutoff of 540 eV (around which the plane waves fade out), the Γ point alone, Gaussian smearing of 0.01 eV and a dipole correction. Each gas is one molecule in a box, at the same cutoff. Structures were converged on r²SCAN+rVV10's own forces, to 0.03 eV/Å unless a doubt says otherwise, by our optimiser, in which a learned potential only chooses the next point. Each energy is then a single point with a search for lower electronic states, magnetic ones included. The values in HSE06-D3(BJ), rev-vdW-DF2 and RPBE are such single points on r²SCAN+rVV10's structures, and not those methods' own minima or saddles. RPBE has no dispersion term, so can put a state that dispersion binds, as it does a large adsorbed molecule, far too high.", "search": "Paths were searched with the potential PET-MAD (PET-MAD-S 1.6, learned from r²SCAN without spin), with D3(BJ) added. From 16 choices of reacting atoms it relaxed 209 poses with the bonds half made, tried to climb from 32 of them to saddles, and drove the bonds from 20 other starts, and found 32 paths, repeats included. The choices were of these sorts: at an OH bonded to three Zn, with that group's own hydrogen; at an OH bonded to three Zn, with the proton of a neighbour, an OH bonded to three Zn; at an O atom bonded to four Zn, with the proton of a neighbour, an OH bonded to three Zn; at an OH bonded to three Zn, with that group's own hydrogen, from a start that also touches an O atom bonded to four Zn; at an OH bonded to three Zn, with that group's own hydrogen, from a start that also touches an OH bonded to three Zn. A second learned potential made 162 further searches for saddles and relaxed 200 poses of the adsorbed gas. The path that is given began as the second potential's proposal. 8 of the lowest paths were then tried in DFT. The record gives one that runs downhill from the gas if there is one, and otherwise the lowest, preferring those without side reactions. Each saddle has a negative curvature in DFT, and was followed down on both sides. A lower path, or another reaction altogether, may exist. Any barrier between the gas and the path's start wasn't searched for in DFT.", "zero_point_terms": "They are harmonic, from the vibrations of 15 atoms at and around the reacting bonds, with all the others held. Each is for r²SCAN+rVV10's own states, and needn't suit a method whose value is between others. None is given for a value whose free molecule isn't wholly among those atoms.", "warnings": "The optimiser's points go through the program's interface for dynamics, which can warn of a trajectory's energy whenever the search jumps to an unrelated structure. A real change of electronic state at a given structure shows against its single point, and is then listed as a doubt."}, "known_errors": ["This sort of step missed our check against measurements. Against 4 measured apparent activation energies, of silanes with silica's OH and of water with Al–CH₃, with zero-point terms added, r²SCAN+rVV10 was off by 0.27 eV on average (31% of their mean size), and too low in 2. On the same structures the error was 0.26 eV (30%) in HSE06-D3(BJ), 0.28 eV (33%) in rev-vdW-DF2, 0.48 eV (56%) in RPBE. Of 5 differences over 0.3 eV between those cases, r²SCAN+rVV10 had the right sign in 3, and was off by 0.45 eV (55%) on average. One reference was measured in supercritical CO₂, and one is our slope through two measured rates. No barrier of a metal precursor, or on a nitride, was checked. As a rough test of energies, one molecule's ligand exchanges in r²SCAN+rVV10 released this share of a whole cycle's measured heat, which includes the film's condensation: 72% for Al₂O₃.", "In 97 random steps of this kind, searched with one potential, a second search with twice the tries found a path more than 0.1 eV lower, or one with no barrier, in 16, where barriers averaged 0.9 eV. Three slower ones hadn't ended, and neither search can find a mechanism that wasn't among its routes.", "On our structures, mostly of non-metals, VASP's single points repeated 133 of r²SCAN+rVV10's barriers to 0.008 eV on average (1% of their mean size), and 159 reaction energies to 0.012 eV (1%). A finer k-mesh moved such values by under 0.01 eV on average (under 1%), and by 0.17 eV at most.", "Energies are electronic ones, extrapolated to no smearing, with no zero-point, thermal or entropy terms and no spin–orbit coupling. They hold for this slab and coverage, and the slab's size wasn't varied for this case."], "doubts": ["Some of these results are doubtful; see the notes after them."], "reacting_bonds": {"site_and_mechanism": "at an OH bonded to three Zn, with that group's own hydrogen, from a start that also touches an OH bonded to three Zn", "bonds_to_form": ["H109–N117", "Ga115–O103"], "bonds_to_break": ["O103–H109"], "pairs_that_the_search_drew_together": ["Ga115–O106"], "bonds_free_to_break_or_stay": ["Ga115–N117"]}, "outcome": "One saddle was found on the path.", "values": [{"quantity": "barrier"}, {"quantity": "saddle's energy from the gas", "definition": "The energy of the saddle less that of the reactants apart. It's negative where the saddle lies below the gas's level.", "eV": {"HSE06-D3(BJ)": -1.99, "rev-vdW-DF2": -1.65, "RPBE": 0.03}}, {"quantity": "reverse barrier"}, {"quantity": "adsorption energy", "definition": "The energy of the adsorbed complex less that of the reactants apart. It's negative where the gas binds. The value includes a change of the surface's own, in which Zn100–O107 parted. Places near the reacting sites were searched, and DFT also began from the lowest pose of a separate search over the whole face.", "eV": {"r²SCAN+rVV10": -3.71, "HSE06-D3(BJ)": -3.7, "rev-vdW-DF2": -3.1, "RPBE": -0.92}, "agreement": "The slab's 3 methods with dispersion agree on the sign, and span 0.61 eV, or 16% of r²SCAN+rVV10's value. RPBE, without dispersion, has the same sign as r²SCAN+rVV10."}, {"quantity": "reaction energy", "definition": "The energy of the products apart less that of the reactants apart. It's negative where the step releases energy. The surface after was relaxed from this path's end, and may not be in its lowest form.", "eV": {"r²SCAN+rVV10": -2.23, "HSE06-D3(BJ)": -2.33, "rev-vdW-DF2": -1.95, "RPBE": -1.15}, "agreement": "The slab's 3 methods with dispersion agree on the sign, and span 0.38 eV, or 17% of r²SCAN+rVV10's value. RPBE, without dispersion, has the same sign as r²SCAN+rVV10."}, {"quantity": "reaction energy to the lowest product found", "definition": "The same equation's energy, to the lowest product of a separate search over sites and conformers, which a learned potential proposed and DFT relaxed. No path to that product was calculated. This case's series take this value. Its route or site, before it relaxed: at an OH bonded to three Zn, with the proton of a neighbour, an OH bonded to three Zn. In it O103 is bonded to Ga115 and Zn97; O106 is bonded to H112, Ga115 and Zn102; Ga115 is bonded to O103, N135, O106 and N126.", "eV": {"r²SCAN+rVV10": -2.31, "HSE06-D3(BJ)": -2.42, "rev-vdW-DF2": -2.04, "RPBE": -1.26}, "agreement": "The slab's 3 methods with dispersion agree on the sign, and span 0.38 eV, or 16% of r²SCAN+rVV10's value. RPBE, without dispersion, has the same sign as r²SCAN+rVV10."}, {"quantity": "reaction energy before anything leaves", "definition": "The energy of the path's end less that of the reactants apart.", "eV": {"r²SCAN+rVV10": -3.09, "HSE06-D3(BJ)": -3.21, "rev-vdW-DF2": -2.75, "RPBE": -1.26}, "agreement": "The slab's 3 methods with dispersion agree on the sign, and span 0.46 eV, or 15% of r²SCAN+rVV10's value. RPBE, without dispersion, has the same sign as r²SCAN+rVV10."}, {"quantity": "desorption energy of what leaves", "definition": "The energy of the products apart less that of the path's end. It includes the surface's relaxation afterwards, and no barrier to it was searched for.", "eV": {"r²SCAN+rVV10": 0.87, "HSE06-D3(BJ)": 0.88, "rev-vdW-DF2": 0.8, "RPBE": 0.11}, "agreement": "The slab's 3 methods with dispersion agree on the sign, and span 0.08 eV, or 9% of r²SCAN+rVV10's value. RPBE, without dispersion, has the same sign as r²SCAN+rVV10."}], "notes": ["No rate is given, since the barrier or the vibrations that were calculated don't support one."], "states": {"about": "All of these are r²SCAN+rVV10's, unless a key names another method. An atom's number is its place in the cell, and a bonded neighbour is any atom within about 1.3 times the sum of the covalent radii, which at a saddle can be a mere contact. Energies count from the surface before the step, with any arriving gas far away. An imaginary wavenumber is from DFT's curvature along a direction that the optimiser's model gave, so its size is a lower limit. Stiff vibrations are the harmonic ones above 1300 cm⁻¹, of the atoms around the reacting bonds alone. A slab's gap and edges are those of the whole thin slab at its k-points, surface states and underside included, so they aren't the material's own. Where a molecule has no bound empty level, its LUMO is a state of its box. The dipole is the whole cell's, and is positive where its positive end is on top.", "in_order": [{"state": "the surface before the step", "is": "a minimum", "lengths_Å": {"O103–H109": 0.96}, "stiff_vibrations_per_cm": [3829, 3830], "bonded_neighbours_Å": {"O103": "H109 0.96, Zn97 2.09, Zn92 2.20, Zn95 2.20", "O106": "H112 0.96, Zn102 2.09, Zn92 2.20, Zn94 2.21", "H109": "O103 0.96"}, "bader_charges_e": {"O103": -1.25, "O106": -1.25, "H109": 0.54}, "gap_eV": {"r²SCAN+rVV10": 1.57, "HSE06-D3(BJ)": 2.86}, "band_edges_from_the_vacuum_eV": {"r²SCAN+rVV10": {"highest_filled": -4.23, "lowest_empty": -2.67}, "HSE06-D3(BJ)": {"highest_filled": -4.99, "lowest_empty": -2.13}}, "dipole_e_Å": 0.35}, {"state": "the arriving gas", "is": "a molecule of GaC₆H₁₈N₃", "lengths_Å": {"Ga115–N117": 1.81}, "bonded_neighbours_Å": {"Ga115": "N126 1.81, N135 1.81, N117 1.81", "N117": "C118 1.44, C116 1.44, Ga115 1.81"}, "bader_charges_e": {"Ga115": 1.65, "N117": -1.28}, "homo_lumo_gap_eV": {"r²SCAN+rVV10": 4.29, "HSE06-D3(BJ)": 4.8}}, {"state": "the adsorbed complex", "is": "a minimum off the path, the lowest that was found with the gas whole, which may lie at another site", "energy_eV": -3.71, "lengths_Å": {"Ga115–N117": 1.96, "Ga115–O107": 1.85, "N117–Zn93": 2.07}, "stiff_vibrations_per_cm": [3813, 3817], "bonded_neighbours_Å": {"Zn93": "O86 1.98, O81 1.98, O84 1.99, N117 2.07", "O107": "H113 1.00, Ga115 1.85, Zn95 2.02", "N117": "C116 1.47, C118 1.47, Ga115 1.96, Zn93 2.07"}, "bader_charges_e": {"Zn93": 1.27, "O107": -1.3, "Ga115": 1.77, "N117": -1.19, "sum over the atoms from the gas": 0.05}, "gap_eV": {"r²SCAN+rVV10": 1.19, "HSE06-D3(BJ)": 2.31}, "dipole_e_Å": -0.02, "other_bonds_since_the_reactants": "Zn92–O104, Zn93–N117, Zn100–N135, Zn101–O104 and O107–Ga115 formed, and Zn93–O104, Zn93–O107, Zn95–O103, Zn96–O104 and Zn100–O107 parted"}, {"state": "the path's start", "is": "a minimum", "energy_eV": -2.13, "lengths_Å": {"H109–N117": 2.15, "Ga115–O103": 1.91, "O103–H109": 0.97, "Ga115–O106": 2.27, "Ga115–N117": 2.06}, "stiff_vibrations_per_cm": [3697, 3812], "bonded_neighbours_Å": {"O103": "H109 0.97, Ga115 1.91, Zn97 1.95", "O106": "H112 0.96, Zn102 1.92, Ga115 2.27", "H109": "O103 0.97", "Ga115": "N126 1.89, N135 2.02, N117 2.06, O103 1.91, O106 2.27", "N117": "C118 1.46, C116 1.47, Ga115 2.06"}, "bader_charges_e": {"O103": -1.24, "O106": -1.25, "H109": 0.57, "Ga115": 1.81, "N117": -1.18, "sum over the atoms from the gas": 0.04}, "gap_eV": {"r²SCAN+rVV10": 0.2, "HSE06-D3(BJ)": 1.14}, "dipole_e_Å": -0.47, "other_bonds_since_the_reactants": "Zn92–N135 formed, and Zn92–O103, Zn92–O106, Zn94–O106 and Zn95–O103 parted"}, {"state": "the saddle", "is": "a saddle", "lengths_Å": {"H109–N117": 1.76, "Ga115–O103": 1.86, "O103–H109": 0.99, "Ga115–O106": 2.0, "Ga115–N117": 2.64}, "angles_deg": {"O103–H109–N117": 139, "Ga115–N117–H109": 56, "H109–O103–Ga115": 95, "N117–Ga115–O103": 68}, "imaginary_wavenumber_per_cm": 87, "stiff_vibrations_per_cm": [3200, 3820], "bonded_neighbours_Å": {"O103": "H109 0.99, Ga115 1.86, Zn97 1.95", "H109": "O103 0.99", "Ga115": "N126 1.86, N135 1.98, O103 1.86, O106 2.00", "N117": "C118 1.45, C116 1.45"}, "bader_charges_e": {"O103": -1.28, "O106": -1.26, "H109": 0.6, "Ga115": 1.81, "N117": -1.14}, "gap_eV": {"r²SCAN+rVV10": 0.17, "HSE06-D3(BJ)": 0.64}, "dipole_e_Å": -0.4, "other_bonds_since_the_reactants": "Zn92–N135 formed, and Zn92–O103, Zn92–O106, Zn94–O106 and Zn95–O103 parted"}, {"state": "the path's end", "is": "a minimum", "energy_eV": -3.09, "lengths_Å": {"H109–N117": 1.04, "Ga115–O103": 1.78, "O103–H109": 1.75, "Ga115–O106": 1.92, "Ga115–N117": 3.93}, "stiff_vibrations_per_cm": [1595, 3017, 3829], "bonded_neighbours_Å": {"O103": "Ga115 1.78, Zn97 1.89", "O106": "H112 0.96, Ga115 1.92, Zn102 1.98", "H109": "N117 1.04", "Ga115": "O103 1.78, O106 1.92, N126 1.87, N135 1.99", "N117": "H109 1.04, C118 1.45, C116 1.45"}, "bader_charges_e": {"O103": -1.3, "O106": -1.27, "H109": 0.47, "Ga115": 1.81, "N117": -1.11}, "gap_eV": {"r²SCAN+rVV10": 0.82, "HSE06-D3(BJ)": 1.91}, "dipole_e_Å": -0.22, "other_bonds_since_the_reactants": "Zn92–N135 formed, and Zn92–O103, Zn92–O106, Zn94–O106 and Zn95–O103 parted"}, {"state": "the surface after the step", "is": "a minimum", "lengths_Å": {"Ga115–O103": 1.78, "Ga115–O106": 1.93}, "stiff_vibrations_per_cm": [3826], "bonded_neighbours_Å": {"O103": "Ga115 1.78, Zn97 1.89", "Ga115": "O103 1.78, O106 1.93, N126 1.87, N135 1.99"}, "bader_charges_e": {"O103": -1.3, "O106": -1.27, "Ga115": 1.81}, "gap_eV": {"r²SCAN+rVV10": 0.66, "HSE06-D3(BJ)": 1.74}, "band_edges_from_the_vacuum_eV": {"r²SCAN+rVV10": {"highest_filled": -4.5, "lowest_empty": -3.84}, "HSE06-D3(BJ)": {"highest_filled": -5.15, "lowest_empty": -3.41}}, "dipole_e_Å": -0.39, "other_bonds_since_the_reactants": "Zn92–N135 formed, and Zn92–O103, Zn92–O106, Zn93–O107, Zn94–O106 and Zn95–O103 parted"}, {"state": "the leaving gas", "is": "a molecule of C₂H₇N", "lengths_Å": {"H109–N117": 1.01}, "stiff_vibrations_per_cm": [1476, 3515], "bonded_neighbours_Å": {"H109": "N117 1.01", "N117": "H109 1.01, C116 1.45, C118 1.45"}, "bader_charges_e": {"H109": 0.34, "N117": -1.03}, "homo_lumo_gap_eV": {"r²SCAN+rVV10": 5.15, "HSE06-D3(BJ)": 5.6}}]}, "structures": {"about": "Positions in Å of the reacting groups and the atoms that hold them, with the vacuum along +z. The slab is periodic in its plane, so two bonded atoms may be printed a cell apart. The minima and saddles are r²SCAN+rVV10's.", "the saddle": "Zn92 0.84 8.02 15.53; Zn97 -2.00 9.60 15.27; Zn102 -1.99 6.50 15.42; O103 -1.79 9.73 17.20; O106 -1.81 6.99 17.33; H109 -1.28 10.52 17.53; H112 -2.05 6.34 18.00; Ga115 -0.88 8.49 18.26; C116 -1.42 11.33 19.77; N117 -0.30 10.98 18.92; C118 0.89 11.56 19.50; H119 -1.56 12.43 19.85; H120 -2.35 10.90 19.39; H121 -1.29 10.98 20.81; H122 1.76 11.45 18.85; H123 1.15 11.10 20.47; H124 0.77 12.64 19.70; C125 -0.39 8.17 21.07; N126 -1.30 7.90 19.97; C127 -2.68 7.96 20.40; H128 0.65 8.13 20.74; H129 -0.51 7.41 21.86; H130 -0.55 9.15 21.55; H131 -2.95 8.93 20.86; H132 -3.35 7.80 19.54; H133 -2.89 7.18 21.14; C134 2.01 8.83 18.01; N135 0.91 7.96 17.59; C136 1.19 6.59 18.06; H137 1.86 9.84 17.64; H138 2.97 8.44 17.62; H139 2.10 8.88 19.11; H140 0.39 5.92 17.74; H141 1.26 6.54 19.15; H142 2.15 6.24 17.64", "the path's end": "Zn92 0.82 8.04 15.56; Zn97 -1.98 9.61 15.50; Zn102 -2.00 6.46 15.33; O103 -1.74 9.60 17.37; O106 -1.68 6.55 17.28; H109 -1.65 11.06 18.32; H112 -2.14 5.99 17.91; Ga115 -1.06 8.15 18.14; C116 -2.79 12.71 18.75; N117 -1.52 12.00 18.77; C118 -0.98 11.85 20.11; H119 -2.65 13.75 19.07; H120 -3.19 12.72 17.73; H121 -3.54 12.25 19.41; H122 -0.08 11.23 20.07; H123 -1.69 11.37 20.80; H124 -0.71 12.82 20.52; C125 -0.57 8.00 21.03; N126 -1.49 7.80 19.93; C127 -2.83 8.19 20.30; H128 0.44 7.69 20.76; H129 -0.87 7.40 21.90; H130 -0.52 9.05 21.38; H131 -2.92 9.25 20.60; H132 -3.52 8.04 19.46; H133 -3.20 7.58 21.14; C134 1.61 9.15 18.14; N135 0.85 8.00 17.63; C136 1.48 6.76 18.10; H137 1.11 10.08 17.84; H138 2.64 9.16 17.75; H139 1.67 9.14 19.24; H140 0.88 5.90 17.78; H141 1.55 6.73 19.20; H142 2.50 6.65 17.71"}, "notes_on_the_results": {"doubts": ["The path's start lies 1.58 eV above the adsorbed complex. No path up to it was converged, so a higher saddle may lie there. Or a much easier way may start from that complex."]}, "run_times": ["search for the step's paths with the learned potential PET-MAD and D3(BJ) (142 atoms): 9,342 s on 16 vCPUs (AMD EPYC).", "first guesses at the step's saddles with the learned potential PET-MAD and D3(BJ) (142 atoms): 571 s on 16 vCPUs (AMD EPYC).", "searches for saddles and their ends with a learned potential, and not DFT, 3 runs (142 atoms): 22 to 410 s each on one shared H100.", "turning groups about their bonds, with no energies: 3 s on 4 vCPUs (AMD EPYC).", "relaxations with a learned potential, and not DFT, 2 runs (132 to 142 atoms): 33 to 42 s each on one shared H100.", "checks of the proposed structures with the learned potential PET-MAD and D3(BJ), 2 runs (142 atoms): 68 to 347 s each on 8 vCPUs (AMD EPYC).", "r²SCAN+rVV10 relaxation in our DFT code, with the learned potential PET-MAD choosing the steps, 12 runs (114 to 142 atoms): 48 to 928 s each on 16 vCPUs (AMD EPYC, AMD EPYC 9755, Intel Xeon).", "r²SCAN+rVV10 single point in our DFT code, with a search for lower electronic states, 15 runs (114 to 142 atoms): 71 to 446 s each on 16 vCPUs (AMD EPYC, AMD EPYC 9755, Intel Xeon).", "r²SCAN+rVV10 relaxation of a molecule in our DFT code, with the learned potential PET-MAD choosing the steps (28 atoms): 26 s on 16 vCPUs (AMD EPYC).", "r²SCAN+rVV10 single point of a molecule in our DFT code, with a search for lower electronic states (28 atoms): 31 s on 16 vCPUs (AMD EPYC).", "r²SCAN+rVV10 search for saddles and their ends in our DFT code, with the learned potential PET-MAD choosing the steps (142 atoms): 2,616 s on 16 vCPUs (Intel Xeon).", "search for the lowest product with the learned potential PET-MAD and D3(BJ) (142 atoms): 1,123 s on 16 vCPUs (AMD EPYC).", "relaxations with the learned potential PET-MAD and D3(BJ) (132 atoms): 97 s on 16 vCPUs (AMD EPYC).", "r²SCAN+rVV10 relaxation of a molecule in our DFT code, with the learned potential PET-MAD choosing the steps, 2 runs (10 atoms): 25 to 27 s each on 8 vCPUs (AMD EPYC).", "r²SCAN+rVV10 single point of a molecule in our DFT code, with a search for lower electronic states, 2 runs (10 atoms): 21 to 27 s each on 8 vCPUs (AMD EPYC).", "rev-vdW-DF2 single point in our DFT code, with a search for lower electronic states, 2 runs (114 to 132 atoms): 60 to 104 s each on 16 vCPUs (AMD EPYC, Intel Xeon).", "RPBE single point in our DFT code, with a search for lower electronic states, 2 runs (114 to 132 atoms): 37 to 97 s each on 16 vCPUs (AMD EPYC, Intel Xeon).", "HSE06-D3(BJ) single point in our DFT code, with a search for lower electronic states (132 atoms): 709 s on 16 vCPUs (Intel Xeon).", "rev-vdW-DF2 single point of a molecule in our DFT code, with a search for lower electronic states (28 atoms): 20 s on 16 vCPUs (AMD EPYC).", "RPBE single point of a molecule in our DFT code, with a search for lower electronic states (28 atoms): 12 s on 16 vCPUs (AMD EPYC).", "HSE06-D3(BJ) single point of a molecule in our DFT code, with a search for lower electronic states (28 atoms): 14 s on one H200.", "rev-vdW-DF2 single point of a molecule in our DFT code, with a search for lower electronic states (10 atoms): 19 s on 8 vCPUs (AMD EPYC).", "RPBE single point of a molecule in our DFT code, with a search for lower electronic states (10 atoms): 8 s on 8 vCPUs (AMD EPYC).", "HSE06-D3(BJ) single point of a molecule in our DFT code, with a search for lower electronic states (10 atoms): 17 s on 8 vCPUs (AMD EPYC).", "HSE06-D3(BJ) single point in our DFT code, with a search for lower electronic states (114 atoms): 17 s on one H200.", "rev-vdW-DF2 single points on 5 structures in our DFT code, with a search for lower electronic states (142 atoms): 951 s on 16 vCPUs (AMD EPYC 9755).", "RPBE single points on 5 structures in our DFT code, with a search for lower electronic states (142 atoms): 307 s on 16 vCPUs (AMD EPYC 9755).", "HSE06-D3(BJ) single points on 5 structures in our DFT code, with a search for lower electronic states (142 atoms): 2,230 s on 16 vCPUs (AMD EPYC 9755).", "r²SCAN+rVV10 force constants by finite differences in our DFT code, 7 runs (28 to 142 atoms): 415 to 1,387 s each on 16 vCPUs (AMD EPYC, Intel Xeon, Intel Xeon 6975P-C).", "r²SCAN+rVV10 force constants by finite differences in our DFT code (10 atoms): 66 s on 8 vCPUs (AMD EPYC).", "search for paths from the adsorbed complex with the learned potential PET-MAD and D3(BJ) (142 atoms): 5,833 s on 8 vCPUs (AMD EPYC 9755).", "r²SCAN+rVV10 search for a saddle in our DFT code, with the learned potential PET-MAD choosing the steps (142 atoms): 264 s on 16 vCPUs (AMD EPYC 9755)."]}